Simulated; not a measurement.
{"formula": "Ag2PbHgBr6", "space_group": "R3", "property": "relaxed structure and formation energy", "method": {"name": "r²SCAN+rVV10", "program": "dft"}, "notes": ["A learned potential took the relaxation's first steps, and DFT finished it. No distortion of lower symmetry was looked for, except any that an order of spins or orbitals brings, so the crystal may be unstable against one.", "The values with spin–orbit coupling rest on a further run, with no atom moved. All the others leave it out. In our tests on four compounds of Pb, formation energies lay 0.12 eV per atom below measured enthalpies on average without the coupling, and 0.03 below with it.", "The hull is built from a list of measured and predicted phases of these elements, in the same method. Most of those were relaxed by a learned potential and then loosely by DFT, which in a few left the potential's cell as it was.", "In our tests the cohesive energies of 22 transition metals missed by 0.4 eV per atom on average, and a compound carries its elements' errors in proportion.", "Without spin–orbit coupling, which lowers free atoms of Tl, Pb, Bi and Po, the cohesive energy is too high.", "A label such as Ag1 counts that element's sites, in the structure's order.", "The formation energy is relative to fcc Ag, fcc Pb, solid Hg and solid Br₂.", "Our list of phases has no other structure of this formula, so none was compared.", "r²SCAN+rVV10 puts Cu's and Ag's filled d levels too high, so such a compound's gap is typically 1 to 2 eV too narrow, and can close."], "values": {"formation_energy_eV_per_atom": -0.612, "energy_above_hull_meV_per_atom": 41, "cohesive_energy_eV_per_atom": 2.52, "band_gap_eV": 1.56, "gap_is_direct": false, "least_direct_gap_eV": 1.86, "density_g_per_cm3": 6.23, "volume_Å3_per_atom": 29.38, "magnetic_order": "none", "formation_energy_with_spin_orbit_eV_per_atom": -0.579, "band_gap_with_spin_orbit_eV": 1.51, "least_direct_gap_with_spin_orbit_eV": 1.75, "dimensions_of_bonding": 3, "is_polar": true, "nearest_neighbours_Å": {"Hg–Br": 2.76, "Ag–Br": 2.8, "Pb–Br": 2.96}, "neighbours": {"Ag1": "6 Br (3 at 2.80 and 3 at 2.92 Å) [AgBr₆ octahedron, angles 85 to 95°]", "Ag2": "6 Br (3 at 2.80 and 3 at 2.92 Å) [AgBr₆ octahedron, angles 81 to 95°]", "Pb": "6 Br (3 at 2.96 and 3 at 3.09 Å) [PbBr₆ octahedron, angles 83 to 100°]", "Hg": "6 Br (3 at 2.76 and 3 at 2.90 Å) [HgBr₆ octahedron, angles 82 to 100°]", "Br1": "1 Hg at 2.76 Å, 2 Ag at 2.80 and 2.92 Å and 1 Pb at 3.09 Å", "Br2": "2 Ag at 2.80 and 2.92 Å, 1 Hg at 2.90 Å and 1 Pb at 2.96 Å"}, "shortest_distances_of_other_pairs_Å": {"Ag–Pb": 3.73, "Ag–Hg": 3.82}, "lowest_mixture_of_other_formulas": [{"formula": "AgBr", "space_group": "Fm-3m", "share_of_atoms": 0.4, "formation_energy_eV_per_atom": -0.436, "structure_is_from": "the Materials Project"}, {"formula": "HgBr2", "space_group": "Cmc2_1", "share_of_atoms": 0.3, "formation_energy_eV_per_atom": -0.542, "structure_is_from": "the Materials Project"}, {"formula": "PbBr2", "space_group": "Pnma", "share_of_atoms": 0.3, "formation_energy_eV_per_atom": -1.055, "structure_is_from": "the Materials Project"}], "energy_above_that_mixture_meV_per_atom": 41}, "structure": {"cell": {"a": 7.178, "c": 19.753}, "sites": [["Ag", "3a", 0, 0, 0], ["Ag", "3a", 0, 0, 0.495], ["Pb", "3a", 0, 0, 0.1886], ["Hg", "3a", 0, 0, 0.6882], ["Br", "9b", 0.0045, 0.3299, 0.0874], ["Br", "9b", 0.0218, 0.7051, 0.5926]], "relaxed_in": "r²SCAN+rVV10", "before_relaxation": {"source": "a calculated one from the Alexandria database", "space_group": "R3", "cell": {"a": 7.339, "c": 19.972}, "sites": [["Ag", "3a", 0, 0, 0], ["Ag", "3a", 0, 0, 0.4976], ["Pb", "3a", 0, 0, 0.1962], ["Hg", "3a", 0, 0, 0.697], ["Br", "9b", 0.003, 0.3227, 0.0938], ["Br", "9b", 0.0179, 0.7077, 0.5987]]}}, "notes_on_the_results": {"notes": ["Through its 6 Br, Ag1 shares a face with 1 Pb, edges with 3 Hg, and corners with 6 Ag (Ag–Br–Ag 132 to 139°) and 3 Pb. Through its 6 Br, Ag2 shares a face with 1 Hg, edges with 3 Pb, and corners with 6 Ag (Ag–Br–Ag 132 to 139°) and 3 Hg. Through its 6 Br, Pb shares a face with 1 Ag, edges with 3 Ag, and corners with 3 Ag and 6 Hg. Through its 6 Br, Hg shares a face with 1 Ag, edges with 3 Ag, and corners with 3 Ag and 6 Pb.", "No moments survive from a start with parallel spins.", "The band gap is indirect, from the zone-boundary point k = (0, 0.5, 1) to the zone-boundary point k = (0, 0, 1.5). The least direct gap lies at a point near k = (0.47, −0.25, 0.42). Here k is in the reciprocal axes of the conventional cell."], "on_the_method": {"known_error": "On compounds with a large volume per atom in our tests, it missed measured formation enthalpies by 0.06 eV per atom and volumes by 1.7% on average. Its competing phases and elements may have used any of our builds. Put on one zero, their energies agreed within 0.13 meV per atom in nine of ten, but about one magnetic run in fifty ended in another state."}}, "run_times": {"relaxation_and_ground_state": ["The learned potential PET-MAD, first guess at the structure, which DFT may not use (10 atoms): 9 s on 4 vCPUs (AMD EPYC).", "r²SCAN+rVV10 single point, 3 runs (10 atoms): from 6 s (25 k-points) to 29 s (50 k-points, spin-polarised) on 4 vCPUs (Intel Xeon), summing to 61 s.", "r²SCAN+rVV10 relaxation (10 atoms, 50 k-points, 5 steps): 5 s on 16 vCPUs (AMD EPYC).", "r²SCAN+rVV10 single point with band energies (10 atoms, 50 k-points, bands at 41 k-points): 9 s on 16 vCPUs (Intel Xeon).", "r²SCAN+rVV10 single point with band energies, 2 runs (10 atoms, 50 k-points): 16 s (bands at 15 k-points) and 23 s (bands at 32 k-points) on 4 vCPUs (Intel Xeon).", "r²SCAN+rVV10+SOC single point with band energies (10 atoms, 25 k-points, bands at 9 k-points): 5 s on 16 vCPUs (AMD EPYC).", "Together these used 12 vCPU-minutes."]}}